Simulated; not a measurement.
{"material": "amorphous Sb₄₃Te₅₇", "nominal_atomic_percent": {"Sb": 43.0, "Te": 57.0}, "how_its_cells_were_made": "A learned potential (a NEP) cooled 6 melts of about 100 atoms (starting temperature 1200 K) at 2.1 to 6.3 K/ps, under 0.3 GPa, and another, PET-MAD, annealed them. VASP, in r²SCAN+rVV10 without spin, then relaxed each glass's atoms and volume at 0 K. The melts were cooled under a load, which was chosen to bring six trial glasses near their measured densities. So fast a quench leaves more disorder than a real glass has, and the composition may really crystallise or unmix.", "cells": 6, "density": {"method": "The volume that VASP's r²SCAN+rVV10 gave after the learned potential's quench.", "known_error": "It was about 4% under the measured density in 32 chalcogenide glasses and films.", "g_per_cm3": 5.87}, "thermal_conductivity": {"method": "Calculated by the harmonic theory of Allen and Feldman, in r²SCAN+rVV10 without spin, by our plane-wave PAW DFT code. That relaxed each cell's atoms again at its volume, to 0.003 eV/Å, and found its force constants by perturbation theory, at 300 eV and Γ. They were interpolated to 4×4×4 wavevectors, with the long-ranged forces of the Born charges. Those forces are left out in cells 2, 3, 5 and 6, and the levels there are smeared by 0.05 eV. A mode's diffusivity sums its couplings to the others by the heat flux, and we gave that sum's delta function a Gaussian's standard deviation of 0.25 to 0.27 meV, which is four spacings of the lower half of the modes. The modes have Bose–Einstein statistics, and the structure is frozen at every temperature. Anharmonicity, the long free paths of sound waves, any electrons' heat and a film's interfaces are left out.", "known_error": "It usually reads low, and it failed its check on changes. For about 35 chalcogenide glasses and films at room temperature, it gave a median of about 0.75 of the measured value, and 0.6 to 1.15 for eight in ten. Most bulk selenides read about 0.7, as did Ge₂Sb₂Te₅, the best-measured film, while one laboratory's films and two Te-rich glasses mostly read high. It followed the changes among bulk Ge–Ga–Se glasses, but among like tellurides it did worse than assuming none. Other temperatures are unchecked, and many such glasses soften or crystallise below 600 K.", "numerical_tests": "In tests on about ten chalcogenide cells, another k-point moved the value at 300 K by up to 4%, and the recommended 500 eV by about 1% at most. Leaving out the Born charges' forces lowered it by 2 to 6%. VASP's force constants, with our own sum, gave 7% more in one cell. Twice the atoms moved GeSe₂'s by −1 ± 3%.", "cautions": ["Some of these results are doubtful; see the notes after them."], "at_300_k_w_per_m_k": 0.16, "its_standard_error_over_the_cells": 0.003, "by_cell_at_300_k_w_per_m_k": {"1": 0.166, "2": 0.148, "3": 0.16, "4": 0.169, "5": 0.158, "6": 0.159}, "thermal_diffusivity_at_300_k_mm2_per_s": 0.139, "by_temperature_w_per_m_k": {"100 K": 0.149, "150 K": 0.156, "200 K": 0.158, "250 K": 0.159, "300 K": 0.16, "400 K": 0.161, "500 K": 0.161, "600 K": 0.161}, "notes_on_the_results": {"cautions": ["In cells 1 and 3, some interpolated modes away from Γ are imaginary, and are left out.", "In cell 3, halving or doubling the Gaussian changes the value at 300 K by 15%.", "In cell 3, halving or doubling the Gaussian changes the value at 100 K by 16%.", "Cell 5: Its response to a field was very uneven, or off by over 10% by the program's estimate, so it was run again without the field.", "Cell 6: Its response to a field was very uneven, or off by over 10% by the program's estimate, so it was run again without the field."]}}, "minimum_thermal_conductivity": {"method": "Cahill and Pohl's formula, for comparison, with the speeds of sound from Voigt's averages of VASP's r²SCAN+rVV10 elastic constants. For those a learned potential proposed how the ions follow a strain.", "known_error": "It reads high. For about 35 chalcogenides, the value at 300 K was a median 1.3 times the measured one, and 1.1 to 2.1 for eight in ten. Such cells' Young's moduli average about 14% under the measured ones, so the speeds are probably a little low.", "longitudinal_and_transverse_speeds_km_per_s": [2.22, 1.17], "at_300_k_w_per_m_k": 0.23, "at_high_temperature_w_per_m_k": 0.24}, "thermodynamics": {"method": "Our harmonic sums over the same r²SCAN+rVV10 modes of our DFT code, at constant volume.", "known_error": "They weren't checked against measurements. They leave out anharmonicity, expansion, the glass transition and the configurational entropy.", "heat_capacity_j_per_g_k": {"100 K": 0.169, "150 K": 0.185, "200 K": 0.191, "250 K": 0.194, "300 K": 0.195, "400 K": 0.197, "500 K": 0.198, "600 K": 0.198}, "vibrational_entropy_at_300_k_j_per_k_and_mole_of_atoms": 50.7, "zero_point_energy_mev_per_atom": 16.7}, "vibrations": {"method": "Our sums over the same harmonic r²SCAN+rVV10 modes and Allen–Feldman diffusivities of our DFT code, with the cells pooled. A participation ratio is 1 where all atoms share a mode's energy equally.", "known_error": "They weren't checked against measurements. In four cells of various glasses, VASP's wavenumbers agreed within about 5 cm⁻¹ (root mean square). So small a cell describes the lowest band poorly, and overstates a localised mode's participation ratio.", "columns": ["per cent of the modes", "their mean diffusivity in mm²/s", "per cent of the conductivity at 300 K", "their mean participation ratio at Γ", "per cent of the infrared intensity at Γ, by the Born charges of cells 1 and 4"], "by_wavenumber_per_cm": {"0 to 20": [3.7, 0.508, 13.9, 0.43, 2.5], "20 to 40": [13.4, 0.27, 26.5, 0.51, 7.1], "40 to 60": [17.9, 0.186, 24.2, 0.52, 10.7], "60 to 80": [15.9, 0.138, 15.9, 0.45, 13.8], "80 to 100": [9.5, 0.079, 5.5, 0.28, 16.1], "100 to 120": [6.3, 0.05, 2.3, 0.16, 14.8], "120 to 140": [9.4, 0.067, 4.4, 0.25, 18.7], "140 to 160": [14.0, 0.053, 5.2, 0.29, 11.8], "160 to 180": [9.7, 0.033, 2.2, 0.2, 4.3], "180 to 200": [0.2, 0.001, 0.0, 0.03, 0.1]}}, "notes_on_the_results": {"remarks": ["6 of the 6 melts showed Bragg peaks at first, and ended amorphous only when cooled again, faster."]}, "run_times": ["r²SCAN+rVV10 relaxation, perturbation theory with a field and Allen–Feldman sums in our DFT code, 4 runs (98 to 102 atoms): 3,004 to 3,810 s each on 16 vCPUs (AMD EPYC).", "r²SCAN+rVV10 relaxation, perturbation theory and Allen–Feldman sums in our DFT code, 4 runs (98 to 102 atoms): 3,071 to 3,227 s each on 16 vCPUs (AMD EPYC)."]}